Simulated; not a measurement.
{"step": "Mo(C6H6)(CO)3* + O* → Mo(C6H6)(CO)2* + CO2*", "covered_by": "O*, 16 in the cell, or 9.1 a nm²", "abbreviations": {"C6H6": "benzene, C6H6"}, "face": "Mo(110)", "about": "Part of a network of reactions for the thermal atomic layer deposition of Mo on itself. The slab was cut from the crystal at rev-vdW-DF2's lattice (a = 3.149 Å), and is 6.7 Å thick, with its lowest 50% of atoms held. In rev-vdW-DF2's tests of this slab with Cl, CO and an adatom, a finer k-mesh than the energies' moved an energy of adsorption by up to 0.03 eV (1.5%), a wider cell (where the site was the same) by 0.02 eV (0.8%), and more held layers by 0.02 eV (0.9%), where the percentages are of those energies' mean size. ", "method": "Plane-wave PAW DFT in our DFT code. rev-vdW-DF2 made the structures and vibrations, from starts that learned potentials proposed, and r²SCAN+rVV10, optB88-vdW and RPBE are single points on those structures. optB88-vdW is close kin to rev-vdW-DF2, so their agreement shows little. RPBE has no dispersion, so it binds large fragments too weakly, to the slab and to each other. A star marks what is adsorbed. Energies are electronic, with no zero-point energy unless they say so. PET-MAD ran with D3 dispersion. The slab is Mo100, with its lowest 50 atoms held, in a cell of 1.75 nm² by 25 Å, with a dipole correction. Its k-mesh is 2×2 shifted for structures and 3×3 for energies, which are extrapolated from a Gaussian smearing of 0.2 eV. Each energy had a search for lower electronic states. rev-vdW-DF2's also tested for a magnet, and the other methods have spin only where it found one. In a bond or a structure the slab's atoms are marked (s) and the layer's (l), and z is from the slab's highest atom under the layer alone. Atoms count as bonded within 1.22 times the sum of their covalent radii plus 0.1 Å, and hollows of different stacking aren't told apart. Wavenumbers are with the slab held still, so by the reduced mass the stretch of a bond to one of its atoms is too low, by up to about half where that atom is much the lighter. The layer is held still too, so the stretch of a heavy atom's bond to one of its light atoms can be several times too low. The layer's copies are spectators, and whatever the equation names is added to them. Every structure has that same count, which stay whole on the slab but are arranged anew, and its energy is taken against the layer alone, as its own search arranged it, which needn't be the lowest way. What is added can squeeze the spectators into the rest of a small cell, which can cost more than on a wide face at this coverage. Only a metal atom that is added, bare or in a complex, may bond to spectators, and not if one of its ligands is their like. Any other bond to one counts as another species, and so as another step. Whether such a layer would form, or last at a process's temperature, isn't tested here. Each reactant and product is at its lowest found, in a cell of its own with the whole layer. But Mo(C6H6)(CO)3* was sought by landing the free molecule, so a lower form may lie behind a barrier. A path may pass through such a form, and the values still count from the given one.", "the_layer_alone_in_rev-vdW-DF2": {"copies_by_their_bonds": {"O to 3 Mo": 15, "O to 4 Mo": 1}}, "search": "The learned potential PET-MAD began 36 scans and 80 guesses with the bonds half made, tried tops in 144 further arrangements of the spectators, and refined the lowest. Another search began from a low pose of Mo(C6H6)(CO)3* that DFT had relaxed. DFT tried only the lowest few paths, and a lower one may exist. Moves between sites, of the spectators too, are taken to be faster than the step.", "known_errors": ["Against 15 barriers of small molecules on Ru, Rh, Ir and NiAl, derived from measurements (three are those of functionals that match molecular beams, one of them RPBE), the mean absolute error was 0.41 eV (46% of the mean size) in rev-vdW-DF2, 0.50 (55%) in r²SCAN+rVV10, 0.35 (39%) in optB88-vdW and 0.16 (18%) in RPBE. On average rev-vdW-DF2 put the 7 from the gas 0.56 eV (77%) too low, the 5 splittings on the surface 0.29 eV (31%) too low and the 3 recombinations 0.28 eV (22%) too high. In rev-vdW-DF2, 29 differences between them of over 0.2 eV (0.87 on average) were 58% off, and 86% had the right sign. So rev-vdW-DF2 missed our pass mark (0.2 eV and 25%, with differences under 50% off and 85% right in sign). RPBE met it. Trends between faces are barely tested. No measured case had a halogen, a precursor or a large ligand, or was on Mo or a silicide.", "In all 26 whole reactions that were checked against tabulated enthalpies (of metal halides, carbonyls and RuO₄), all four methods put the way from the gaseous precursor to the film too far uphill, by a mean 1.6 to 1.9 eV a molecule (47% to 57% of the mean size). Their spread doesn't show this error, and how it's shared among the steps is unknown.", "That check is of clean faces. Among spectators only two values were checked, water's binding among O on Ru and CO's barrier to burning among O on Rh (with 0.44 of a layer, against the measured 0.5), and the mean absolute error was 0.18 eV (20% of the mean size) in rev-vdW-DF2, 0.33 (37%) in r²SCAN+rVV10, 0.18 (21%) in optB88-vdW and 0.27 (30%) in RPBE. These are too few for a pass.", "A lower arrangement may exist. A fragment that is no step's reactant has seldom had such a start.", "Of 161 random states and tops on covered faces, a search twice as long from another seed found one lower by over 0.1 eV for 29 (18%), by 1.12 eV at most, and only a higher one for 25. It found one for 1 of the 2 that had none.", "In 14 random cases with no spin in the narrower cells, VASP's r²SCAN+rVV10 gave the saddles' heights over their two ends within 0.008 eV of this program's on average (1.0% of their mean size), and 0.04 eV at worst."], "outcome": "The top is a saddle that was converged on DFT's forces, with a negative curvature along its mode. DFT relaxations from its two sides gave the structures before and after it. Those could stop at 0.05 eV/Å, so either may be a shelf and no true minimum. It's the highest point of a path of several stages, not all of which DFT followed.", "top_above_the_reactants_eV": {"covered": {"rev-vdW-DF2": 2.88, "r²SCAN+rVV10": 2.98, "optB88-vdW": 2.8, "RPBE": 2.8, "range": "0.18 eV, 6% of their mean size (0.18 eV without RPBE)"}, "clean": {"r²SCAN+rVV10": 2.45, "optB88-vdW": 2.39, "RPBE": 2.43}}, "rates": {"about": "By transition-state theory, at kT/h over the highest in free energy of the top and the two sides, with no tunnelling, diffusion or count of equivalent paths. Where two fragments meet, a constant is per site, and is to be multiplied by both coverages. The adsorbate's atoms vibrate harmonically on a rigid slab, with imaginary modes and those under 50 cm⁻¹ raised to that, which understates the entropy of what is loosely bound. They leave out the layer's own vibrations and the entropy of its arrangements. The products apart have no energy here, so no rise to them is counted.", "°C": [200, 300, 400], "forward": {"rev-vdW-DF2_zero_point_change_to_the_top_eV": 0.02, "rev-vdW-DF2_prefactor_over_the_top_at_300_°C_per_s": "2.2e+13", "log10_rate_constant_per_s": {"rev-vdW-DF2": [-17.6, -12.2, -8.4], "r²SCAN+rVV10": [-18.7, -13.1, -9.1], "optB88-vdW": [-16.7, -11.5, -7.8], "RPBE": [-16.8, -11.5, -7.8], "range": [2.0, 1.6, 1.3], "range_without_RPBE": [2.0, 1.6, 1.3]}}}, "in_rev-vdW-DF2": {"apart": {"Mo(C6H6)(CO)3*": "Mo to 3 Mo; C to 3 Mo (×3); O to 2 Mo (×2); O to 1 Mo", "O*": "O to 3 Mo"}, "along_the_path": {"before": {"eV_against_the_top_on_the_structures_mesh": -0.52, "parting_Mo1–O17_Å": 2.14, "forming_C16–O20_Å": 1.33, "bonded": "Mo to 4 Mo; C to 3 Mo (×2); O to 2 Mo (×3); C to 1 Mo"}, "top": {"eV_against_the_top_on_the_structures_mesh": 0.0, "parting_Mo1–O17_Å": 2.85, "forming_C16–O20_Å": 1.35, "bonded": "Mo to 3 Mo; C to 3 Mo (×2); O to 2 Mo (×3); C to 1 Mo"}, "after": {"eV_against_the_top_on_the_structures_mesh": -0.33, "parting_Mo1–O17_Å": 3.87, "forming_C16–O20_Å": 1.38, "bonded": "Mo to 3 Mo; C to 3 Mo (×2); O to 2 Mo (×3); C to 2 Mo"}}, "at_the_top": {"bonds_to_the_slab_Å": {"Mo1–Mo(s)": [2.79, 2.81, 2.85], "C14–Mo(s)": [2.16, 2.27, 2.33], "O15–Mo(s)": [2.16, 2.24], "C16–Mo(s)": [2.13], "C18–Mo(s)": [2.17, 2.26, 2.29], "O19–Mo(s)": [2.16, 2.27], "O20–Mo(s)": [2.13, 2.21]}, "own_bonds_Å": {"Mo1–C2": 2.66, "Mo1–C4": 2.56, "C2–C4": 1.4, "Mo1–C6": 2.45, "C4–C6": 1.42, "Mo1–C8": 2.42, "C6–C8": 1.41, "Mo1–C10": 2.51, "C8–C10": 1.42, "Mo1–C12": 2.63, "C2–C12": 1.42, "C10–C12": 1.4, "Mo1–C14": 2.02, "C14–O15": 1.35, "C16–O17": 1.23, "Mo1–C18": 2.04, "C18–O19": 1.35, "C16–O20": 1.35}, "bader_charge_e": -2.26, "bader_charges_e": {"Mo1": 1.09, "C2": -0.03, "C4": -0.07, "C6": -0.07, "C8": -0.08, "C10": -0.07, "C12": -0.04, "C14": -0.21, "O15": -1.06, "C16": 1.14, "O17": -1.15, "C18": -0.21, "O19": -1.06, "O20": -1.04}, "work_function_eV": {"the_layer_alone": 5.62, "with_it": 4.83}, "wavenumbers_cm-1": "118i 45 56 58 122 128 142 154 181 202 215 240 257 278 287 318 350 367 373 377 403 422 457 477 489 522 580 586 591 642 732 756 881 891 966 975 978 994 999 1000 1014 1025 1073 1085 1153 1155 1162 1336 1341 1445 1451 1507 1525 1534 3100 3104 3108 3125 3131 3140", "to_the_nearest_spectators_Å": ["O20–O(l) 2.47", "O20–O(l) 2.77", "O20–O(l) 2.80"]}}, "notes": ["Some of the clean face's values are from a cell of another width.", "On the clean face, the Mo–C distance is already 2.98 Å in the minimum before the saddle, which is past what counts as a bond."], "doubts": ["Some of these results are doubtful; see the notes after them."], "notes_on_the_results": {"doubts": ["On PET-MAD 14 of 112 starts of Mo(C6H6)(CO)3* on the clean face broke up, so it may split as it lands. Its state is only the lowest that stayed whole.", "The new bond has already formed in the minimum before this top. DFT didn't follow the way there, so the barrier may be too low."]}, "run_times": ["a search for a fragment's layers with the learned potential PET-MAD (137 atoms): 3,365 s on 16 vCPUs (AMD EPYC).", "anneals by molecular dynamics, and relaxations with a learned potential, and not DFT (116 atoms): 121 s on one shared H100.", "relaxations with a learned potential, and not DFT (116 atoms): 2 s on one shared H100.", "rev-vdW-DF2 relaxation of a slab in our DFT code, 4 runs (116 atoms): 97 to 156 s each on 16 vCPUs (AMD EPYC).", "rev-vdW-DF2 single point on a slab in our DFT code, with a search for lower electronic states, 3 runs (116 atoms): 46 to 705 s each on 16 vCPUs (AMD EPYC).", "a search for a fragment's poses with the learned potential PET-MAD (119 atoms): 2,247 s on 16 vCPUs (AMD EPYC).", "a search for a step's saddles with the learned potential PET-MAD, 3 runs (120 to 136 atoms): 2,776 to 6,319 s each on 16 vCPUs (AMD EPYC).", "a search for a fragment's poses among spectators with the learned potential PET-MAD (135 atoms): 1,652 s on 16 vCPUs (Intel Xeon).", "rev-vdW-DF2 search for a saddle and its ends in our DFT code, with the learned potential PET-MAD choosing the steps, 2 runs (136 atoms): 3,504 to 29,345 s each on 16 vCPUs (Intel Xeon).", "r²SCAN+rVV10 single point on a slab in our DFT code, with a search for lower electronic states, 2 runs (116 to 136 atoms): 399 to 549 s each on 16 vCPUs (AMD EPYC, Intel Xeon).", "optB88-vdW single point on a slab in our DFT code, with a search for lower electronic states, 2 runs (116 to 136 atoms): 96 to 130 s each on 16 vCPUs (AMD EPYC).", "RPBE single point on a slab in our DFT code, with a search for lower electronic states, 2 runs (116 to 136 atoms): 96 to 108 s each on 16 vCPUs (AMD EPYC).", "a run of our DFT code that needed more memory (136 atoms): 351 s on 16 vCPUs (AMD EPYC).", "rev-vdW-DF2 single point on a slab in our DFT code, with a search for lower electronic states (136 atoms): 601 s on 32 vCPUs (Intel Xeon).", "rev-vdW-DF2 force constants of an adsorbate by finite differences in our DFT code, 4 runs (136 atoms): 990 to 1,918 s each on 16 vCPUs (AMD EPYC, Intel Xeon)."]}